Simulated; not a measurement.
{"fragment": "Mo(NH3)Cp", "formula": "MoC5H8N", "abbreviations": {"Cp": "cyclopentadienyl, C5H5"}, "face": "β-Mo₂N(001)", "about": "Part of a network of reactions for the thermal atomic layer deposition of Mo2N on itself. The slab was cut from the crystal at rev-vdW-DF2's lattice (a = 4.244, c = 7.987 Å), and is 10.3 Å thick, with its lowest 67% of atoms held and Mo and N outermost. In rev-vdW-DF2 it had the lowest surface energy of 12 endings with the film's own formula, of 8 low-index faces that aren't polar, each in its smallest cell. In rev-vdW-DF2's tests of this slab with Cl, CO and an adatom, a finer k-mesh than the energies' moved an energy of adsorption by up to 0.03 eV (1.3%), a wider cell (where the site was the same) by 0.01 eV (0.4%), and more held layers by 0.01 eV (0.6%), where the percentages are of those energies' mean size. In rev-vdW-DF2 3.5% of the bulk crystal's phonon modes are imaginary, down to 125i cm⁻¹, so it may distort, though this slab didn't. By that functional's static energies this ending would take up more N wherever the film is stable, so a lone fragment here binds to a face that would probably be partly covered. Vibrations are taken on a rigid slab, so by the reduced mass the stretch of a bond to one of its N, other than H's, can be a quarter or more too low. The film is taken to be this form of the crystal, though it may grow in another, or be amorphous.", "method": "Plane-wave PAW DFT. rev-vdW-DF2 made the structures and vibrations, from starts that learned potentials proposed, and r²SCAN+rVV10, optB88-vdW and RPBE are single points on those structures. optB88-vdW is close kin to rev-vdW-DF2, so their agreement shows little, and RPBE has no dispersion, so it binds large fragments too weakly. A star marks what is adsorbed. Each fragment is alone in its cell on a clean face, where a film that grows is crowded and rough. Energies are electronic, with no zero-point energy unless they say so. The slab is Mo72N36, with its lowest 72 atoms held, in a cell of 1.08 nm² by 27.5 Å, with a dipole correction. Its k-mesh is 2×2 shifted for structures and 3×3 shifted for energies, which are extrapolated from a Gaussian smearing of 0.2 eV. Each energy had a search for lower electronic states. rev-vdW-DF2's also tested for a magnet, and the other methods have spin only where it found one. Free molecules and solids were relaxed in rev-vdW-DF2 too, in cells and meshes of their own, and each method has one cutoff for them and the slab. Atoms count as bonded within 1.22 times the sum of their covalent radii plus 0.1 Å, and hollows of different stacking aren't told apart. Wavenumbers are with the slab held still, so by the reduced mass the stretch of a bond to one of its atoms is too low, by up to about half where that atom is much the lighter.", "search": "The learned potential PET-MAD relaxed 112 starts, which were made by docking it at random sites. It then tried 96 changes to the lowest. Another learned potential relaxed 144 more starts. DFT relaxed 4 of the proposed structures.", "known_errors": ["Against 9 binding energies of H, O and small molecules on Ru, Rh and Ir, derived from measurements, the mean absolute error was 0.33 eV (29% of the mean size) in rev-vdW-DF2, 0.49 (43%) in r²SCAN+rVV10, 0.33 (29%) in optB88-vdW and 0.29 (25%) in RPBE. In rev-vdW-DF2, all of them were too strong. RPBE's error is mostly that of NH₃ and two alkanes, which it binds too weakly or not at all. In rev-vdW-DF2, 7 differences between them of over 0.2 eV (0.61 on average) were 25% off, and 100% had the right sign. So rev-vdW-DF2 missed our pass mark (0.2 eV and 25%, with differences under 50% off and 85% right in sign). Trends between faces are barely tested. No measured case had a halogen, a precursor or a large ligand, or was on Mo or a compound.", "In all 26 whole reactions that were checked against tabulated enthalpies (of metal halides, carbonyls and RuO₄), all four methods put the way from the gaseous precursor to the film too far uphill, by a mean 1.6 to 1.9 eV a molecule (47% to 57% of the mean size). Their spread doesn't show this error, and how it's shared among the steps is unknown.", "A random 75 early fragments were searched again, about three times as hard and from another seed. In rev-vdW-DF2 that found a state over 0.1 eV lower (3% of a mean formation energy) in 6 of them, by at most 0.8 eV. The larger ones among them had had about 50 to 65 starts on PET-MAD, where later ones have 112."], "first_starts_that_became_something_else_on_PET-MAD": {"Mo(Cp)* + NH3*": 2, "Mo(cyclo[CCHCHCHCH])(NH3)* + H*": 2, "MoH(cyclo[CCHCHCHCH])(NH3)*": 1}, "formation_energy_eV": {"reaction": "Mo(solid) + 5 CH4(g) + NH3(g) → Mo(NH3)(Cp)* + 7.5 H2(g)", "rev-vdW-DF2": 4.47, "r²SCAN+rVV10": 5.07, "optB88-vdW": 4.44, "RPBE": 6.62, "range": "2.18 eV, 42% of their mean size (0.63 eV without RPBE)", "signs": "agree"}, "in_rev-vdW-DF2": {"bonded": "Mo to 4 Mo; C to 1 Mo; H to 1 Mo", "bonds_to_the_slab_Å": {"Mo1–Mo(s)": [2.66, 2.73, 2.8, 3.02], "C10–Mo(s)": [2.39], "H11–Mo(s)": [2.1]}, "own_bonds_Å": {"Mo1–C2": 2.35, "Mo1–C4": 2.38, "C2–C4": 1.41, "Mo1–C6": 2.34, "C4–C6": 1.43, "Mo1–C8": 2.28, "C6–C8": 1.43, "Mo1–C10": 2.28, "C2–C10": 1.45, "C8–C10": 1.45, "Mo1–N12": 2.29}, "bader_charge_e": 0.12, "bader_charges_e": {"Mo1": 0.67, "C2": -0.12, "C4": -0.12, "C6": -0.14, "C8": -0.14, "C10": -0.28, "N12": -1.07}, "work_function_eV": {"clean": 4.15, "with_it": 3.26}, "d_band_centre_of_the_bonded_atoms_when_clean_eV": -0.3, "largest_move_of_a_slab_atom_Å": 0.12, "wavenumbers_cm-1": "68 71 86 120 134 149 164 169 216 294 322 340 361 555 562 572 615 757 764 778 807 814 868 920 931 1006 1024 1044 1083 1185 1203 1293 1345 1382 1396 1554 1577 2546 3108 3128 3143 3151 3232 3320 3377", "poses_and_their_eV_above_it_on_the_structures_mesh": [["Mo to 4 Mo; C to 1 Mo; H to 1 Mo", 0.0], ["Mo to 4 Mo; C to 1 Mo; H to 1 Mo; N to 1 Mo", 0.04], ["Mo to 4 Mo; C to 1 Mo; H to 1 Mo; N to 1 Mo", 0.05]], "structure_Å": "Mo1 0.00 0.00 1.64; C2 -0.48 -1.98 2.80; H3 -0.01 -2.94 2.61; C4 -0.12 -1.03 3.78; H5 0.75 -1.12 4.43; C6 -1.03 0.06 3.74; H7 -1.00 0.95 4.37; C8 -2.00 -0.20 2.72; H9 -2.89 0.38 2.51; C10 -1.66 -1.48 2.12; H11 -2.43 -2.16 1.63; N12 1.90 0.85 2.59; H13 1.90 0.76 3.61; H14 2.70 0.33 2.21; H15 2.09 1.84 2.36; Mo(s) -1.71 -1.60 -0.27; Mo(s) 1.21 1.33 -0.32; Mo(s) -1.65 1.31 -0.21; Mo(s) 1.21 -1.60 -0.21"}, "run_times": ["a search for a fragment's poses with the learned potential PET-MAD (123 atoms): 834 s on 16 vCPUs (AMD EPYC).", "relaxations with a learned potential, and not DFT (123 atoms): 30 s on one shared H100.", "rev-vdW-DF2 relaxation of a slab, 5 runs (108 to 123 atoms): 56 to 628 s each on 16 vCPUs (AMD EPYC, Intel Xeon).", "rev-vdW-DF2 single point on a slab, with a search for lower electronic states, 4 runs (108 to 123 atoms): 31 to 1,487 s each on 16 vCPUs (AMD EPYC, Intel Xeon).", "r²SCAN+rVV10 single point on a slab, with a search for lower electronic states, 2 runs (108 to 123 atoms): 227 to 762 s each on 16 vCPUs (AMD EPYC, Intel Xeon).", "optB88-vdW single point on a slab, with a search for lower electronic states, 2 runs (108 to 123 atoms): 95 to 112 s each on 16 vCPUs (Intel Xeon).", "RPBE single point on a slab, with a search for lower electronic states, 2 runs (108 to 123 atoms): 114 to 122 s each on 16 vCPUs (Intel Xeon).", "rev-vdW-DF2 force constants of an adsorbate by finite differences in the DFT code, 3 runs (123 atoms): 787 to 1,429 s each on 16 vCPUs (AMD EPYC, Intel Xeon)."]}